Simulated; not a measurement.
{"formula": "Sr2Cd(BO3)2", "space_group": "C2/m", "property": "relaxed structure and formation energy", "method": {"name": "r²SCAN", "program": "dft", "known_error": "On oxides and halides in our tests, it missed measured formation enthalpies by 0.07 eV per atom and volumes by 1% on average. Its competing phases and elements may have used any of our builds. Put on one zero, their energies agreed within 0.13 meV per atom in nine of ten, but about one magnetic run in fifty ended in another state."}, "notes": ["A learned potential took the relaxation's first steps, and DFT finished it. No distortion of lower symmetry was looked for, except any that an order of spins or orbitals brings, so the crystal may be unstable against one.", "The hull is built from a list of measured and predicted phases of these elements, in the same method. Most of those were relaxed by a learned potential and then loosely by DFT, which in a few left the potential's cell as it was.", "A label such as O1 counts that element's sites, in the structure's order.", "Our list of phases has no other structure of this formula, so none was compared.", "The gap in r²SCAN is typically 20 to 30% too narrow, by our tests."], "structure": {"cell": {"a": 9.296, "b": 5.224, "c": 6.36, "beta": 118.34}, "sites": [["Sr", "4i", 0.2047, 0, 0.6886], ["Cd", "2a", 0, 0, 0], ["B", "4i", 0.4532, 0, 0.2495], ["O", "4i", 0.2867, 0, 0.151], ["O", "8j", 0.0412, 0.273, 0.2978]], "relaxed_in": "r²SCAN", "before_relaxation": {"source": "a calculated one, made by putting other elements into a structure from the Materials Project or the Crystallography Open Database and relaxing it with the learned potential PET-OMat", "space_group": "C2/m", "cell": {"a": 9.435, "b": 5.263, "c": 6.458, "beta": 118.45}, "sites": [["Sr", "4i", 0.2042, 0, 0.6912], ["Cd", "2a", 0, 0, 0], ["B", "4i", 0.4558, 0, 0.2488], ["O", "4i", 0.2905, 0, 0.1473], ["O", "8j", 0.0442, 0.2732, 0.2993]]}}, "values": {"formation_energy_eV_per_atom": -2.714, "energy_above_hull_meV_per_atom": 0, "cohesive_energy_eV_per_atom": 5.81, "band_gap_eV": 3.9, "gap_is_direct": false, "least_direct_gap_eV": 3.93, "density_g_per_cm3": 4.95, "volume_Å3_per_atom": 12.36, "magnetic_order": "none", "dimensions_of_bonding": 3, "is_polar": false, "nearest_neighbours_Å": {"B–O": 1.37, "Cd–O": 2.25, "Sr–O": 2.61}, "neighbours": {"Sr": "9 O at 2.61 to 2.79 Å", "Cd": "6 O (4 at 2.25 and 2 at 2.37 Å) [CdO₆ octahedron, angles 79 to 101°]", "B": "3 O (1 at 1.37 and 2 at 1.39 Å)", "O1": "1 B at 1.37 Å, 1 Cd at 2.37 Å (B–O–Cd 177°) and 3 Sr (1 at 2.66 and 2 at 2.79 Å)", "O2": "1 B at 1.39 Å, 1 Cd at 2.25 Å (B–O–Cd 120°) and 3 Sr (1 at 2.61, 1 at 2.63 and 1 at 2.73 Å)"}, "shortest_distances_of_other_pairs_Å": {"Sr–B": 3.01, "Sr–Cd": 3.34, "Sr–Sr": 3.4}, "lowest_mixture_of_other_formulas": [{"formula": "Sr3(BO3)2", "space_group": "R-3c", "share_of_atoms": 0.5, "formation_energy_eV_per_atom": -3.097, "structure_is_from": "the Materials Project"}, {"formula": "SrCdB2O5", "space_group": "C2/c", "share_of_atoms": 0.409, "formation_energy_eV_per_atom": -2.563, "structure_is_from": "the Materials Project"}, {"formula": "CdO", "space_group": "Fm-3m", "share_of_atoms": 0.091, "formation_energy_eV_per_atom": -1.257, "structure_is_from": "the Materials Project"}], "energy_above_that_mixture_meV_per_atom": -2}, "notes_on_the_results": {"notes": ["Through its 9 O, Sr shares faces with 1 Sr and 1 Cd, edges with 4 Sr, 3 Cd and 3 B, and corners with 6 Sr and 3 B. Through its 6 O, Cd shares faces with 2 Sr, edges with 6 Sr, and corners with 6 B. Through its 3 O, B shares edges with 3 Sr, and corners with 3 Sr and 3 Cd.", "The formation energy is relative to fcc Sr (ferromagnetic in r²SCAN, unlike the real metal; the moments lower that metal by about 8 meV per Sr atom), hcp Cd, α-rhombohedral B and O₂ molecules.", "The relaxed crystal is itself among the listed phases, one from OQMD.", "No moments survive from a start with parallel spins.", "The band gap is indirect, from the zone-boundary point k = (1, 0, 0) to Γ. The least direct gap lies at Γ. Here k is in the reciprocal axes of the conventional cell."]}, "run_times": {"relaxation_and_ground_state": ["The learned potential PET-MAD, first guess at the structure, which DFT may not use (11 atoms): 15 s on 4 vCPUs (Intel Xeon).", "r²SCAN single point, 2 runs (11 atoms): 12 s (72 k-points, spin-polarised) and 30 s (288 k-points) on 4 vCPUs (Intel Xeon).", "r²SCAN relaxation (11 atoms, 72 k-points, 5 steps): 19 s on 4 vCPUs (Intel Xeon).", "r²SCAN single point with band energies (11 atoms, 72 k-points, bands at 141 k-points): 8 s on 16 vCPUs (Intel Xeon).", "r²SCAN single point with band energies (11 atoms, 72 k-points, bands at 20 k-points): 10 s on 4 vCPUs (Intel Xeon).", "Together these used 7.9 vCPU-minutes."]}}